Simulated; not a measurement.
{"formula": "BaAu7Ge2", "space_group": "Cmmm", "property": "optical response and colour of a metal", "method": {"name": "r²SCAN", "program": "dft", "known_error": "In our tests on 21 metals, its reflectance near 633 nm missed the measured one by 4 percentage points in the median, but by 19 to 28 in copper, TiN and AuAl₂, and in an earlier test by 38 in VN."}, "notes": ["The spectrum is that of independent particles, without local fields or spin–orbit coupling. The free electrons' damping isn't calculated, but taken as 0.1 eV. The transitions between bands are smeared by 0.1 eV, and their lifetimes, which would smooth peaks and dips, are left out.", "A reflectance is a flat surface's at normal incidence, and the colour is that of its mirror reflection in daylight. They and ε are means over polarisations. The film is free-standing and has that mean ε, and the sunlight is AM1.5G. The sphere is far smaller than the wavelength, and a value for a range is a mean over photon energy. The dip is the lowest clear local minimum from 390 to 750 nm, and its place is only rough.", "r²SCAN puts the filled d bands of Au too high, so any transitions from them begin too low, in a true metal by some tenths of an eV.", "The lowest plasmon is taken as the first energy at which ε₁ rises through zero with an ε₂ under 2, or under 5 if that zero is sharp."], "values": {"unscreened_plasma_energy_of_free_electrons_eV": 4.08, "least_unscreened_plasma_energy_over_polarisations_eV": 3.83, "polarisation_of_plasmon_and_onset": "along a", "lowest_plasmon_eV": null, "interband_onset_eV": null, "reflectance_percent": {"450 nm": 48, "550 nm": 43, "633 nm": 48, "650 nm": 50}, "permittivity_at_633_nm": {"ε1": -3.7, "ε2": 12}, "dip_in_reflectance": {"wavelength_nm": 520, "reflectance_percent": 41}, "interband_ε2": {"0.5 eV": 38, "0.75 eV": 36, "1 eV": 32, "1.25 eV": 25, "1.5 eV": 22, "2 eV": 11, "3 eV": 11, "5 eV": 4.6}, "plasmonic_quality_−ε1/ε2_at_633_nm": 0.31, "colour_CIELAB": {"L*": 72, "a*": 7, "b*": -3, "C*": 7}, "sunlight_absorbed_by_an_opaque_piece_percent": 44, "daylight_through_a_10_nm_film_percent": 38, "width_of_hyperbolic_range_eV": 0.0, "absorption_of_a_small_sphere_in_water_um2_per_um3": {"400 to 700 nm": 18, "700 to 1350 nm": 7.8}, "mean_interband_ε2_from_800_to_2500_nm": 31}, "structure": {"cell": {"a": 9.176, "b": 10.934, "c": 4.599}, "sites": [["Ba", "2a", 0, 0, 0], ["Au", "2c", 0.5, 0, 0.5], ["Au", "4i", 0, 0.3462, 0], ["Au", "8q", 0.2308, 0.1232, 0.5], ["Ge", "4j", 0, 0.249, 0.5]], "relaxed_in": "r²SCAN", "starting_structure": "a calculated one from the Alexandria database"}, "ground_state": {"method": "r²SCAN", "program": "dft", "energy_above_hull_meV_per_atom": 70, "magnetic_order": "none"}, "notes_on_the_results": {"notes": ["The free electrons' plasma energy is 4.08 eV (4.4 along a, 3.8 along b and 4.0 along c). The plasmon is given for light polarised along a, where the crystal conducts best. That polarisation's ε₁ first rises through zero at 0.91 eV, but with an ε₂ of 33 that is too damped to count as a plasmon. That polarisation has no plasmon up to 21 eV.", "Up to 8 eV, the mean ε₂ of the transitions between bands has a local peak of 14 at 2.8 eV. For light polarised along a, the ε₂ of the transitions between bands is already over 1 at 0.3 eV, the lowest energy that is looked at, so no onset is given.", "At 633 nm, by axis, ε is −8.6 + 13i along a, −4.5 + 18i along b and 2.1 + 4.9i along c. Depending on the polarisation, it reflects 63% along a, 57% along b and 24% along c, a contrast of 39 points.", "The absorption of a small sphere of it in water has no strong, clear peak between 0.5 and 5 eV, but rises to 88 μm² per μm³ by 5 eV. The sphere's plasmon needs ε₁ near −3.5 and a small ε₂.", "From 1.84 eV to 3.58 eV, ε₁ is negative for one polarisation and positive for another, and that is the widest of several such stretches. But to count as hyperbolic it has to be larger in size than ε₂ in both, and no such range is 0.05 eV wide. Within that stretch it comes nearest at 2.03 eV, where ε is −7.5 + 11i along a, −3.9 + 17i along b and 3.5 + 5.2i along c."]}, "run_times": {"this_property": ["r²SCAN single point with independent-particle optics (10 atoms, 252 k-points, 63-point k-mesh for the optics, 157 bands, k·p interpolation between the k-points): 1.7 min on 4 vCPUs (Intel Xeon)."]}}